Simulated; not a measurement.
{"material": "amorphous SiO₂/largely crystalline HfO₂ with an oxide layer of 75% V and 25% Ca", "family": "dipole layers between amorphous silica and largely crystalline hafnia", "design": {"dopant": "Ca", "codopant": "V", "share": 75}, "added_cations_1e14_per_cm2": {"Ca": 1.81, "V": 5.44}, "method": "Learned potentials made this structure. NEP89 quenched the two films, and PET-MAD relaxed them, and then, with every mass set to 25 u, melted the middle of the stack at 5000 K, held it at 3200 K for 4.5 ps, cooled it to 1400 K in 9 ps and then to 100 K, and relaxed it. r²SCAN at 500 eV (PAW, Γ point, dipole correction) then relaxed it for up to 12 steps, towards 0.12 eV/Å. Atoms tagged 0 stayed where the potentials put them, and those tagged 2 moved as one body. The undoped stacks' and crystalline oxides' values were calculated beforehand in the DFT code, with the same PAW files. A threshold shift is the vacuum step of a blank, which is the same stack with a layer of HfO₂, less this stack's.", "check_against_measurements": "This method missed its check: for six elements, differences between mean shifts were 0.32 V off, where 0.25 was allowed and predicting no change gives 0.44. That supports a large change's direction, and not its size. The other quantities are unchecked. No measured shift was compared for Ca. No measured shift was compared for V.", "limits": "There is no silicon channel, gate metal or fixed charge, and the layer was put at the interface by hand. The potentials have no explicit long-range electrostatics. PET-MAD's energies favour large dipoles more than r²SCAN's do, so it probably exaggerates differences between layers. The slab's free faces can set its gap. The melt's height is fixed by an assumed volume for each oxide, which the added thickness mostly repeats.", "note": "This is one small glass. Its step scatters from glass to glass by 0.6 to 1.2 V, depending on the layer, so only the mean of many is a prediction. A state's shares are as the DFT code divides it among the atoms, and another division would give other shares.", "zero_of_the_shifts": "The blank only adds HfO₂ to HfO₂, which should shift nothing, yet its vacuum step lies 0.26 ± 0.05 V from that of the stack with no layer, for an unknown cause. So the zero of these shifts is unsure by about that much, and those from the blank were mostly more negative than the measured ones.", "threshold_shift_of_all_cells_V": {"mean": -0.392, "standard_error": 0.072, "cells": 125, "mean_from_the_stack_with_no_layer": -0.116}, "r2SCAN": {"vacuum_step_hafnia_less_silica_eV": -1.152, "slab_gap_eV": 2.254, "highest_filled_state_shares": {"O": 0.94, "Si": 0.06, "Hf": 0.0, "V": 0.0, "Ca": 0.0}, "lowest_empty_state_shares": {"O": 0.26, "Si": 0.01, "Hf": 0.01, "V": 0.71, "Ca": 0.0}, "threshold_shift_V": -0.436, "largest_force_left_eV_per_angstrom": 0.096, "dopants": {"Ca": {"effective_coordination_number": 5.81, "oxygen_bond_angstrom": 2.403, "share_of_its_oxygens_on_Si": 0.08, "share_of_its_oxygens_on_Hf": 0.58}, "V": {"effective_coordination_number": 3.92, "oxygen_bond_angstrom": 1.721, "share_of_its_oxygens_on_Si": 0.09, "share_of_its_oxygens_on_Hf": 0.57}}, "Si_O_Si_bridges": 46, "oxygens_on_one_Si": 3, "O_O_bonds": 0}, "structure_from_the_learned_potentials": {"cell_angstrom": [10.5, 10.5, 30.0], "elements": "O Si O O Si O O O O O O O Si Si O O Si Si O O Si O O O O O O Si Si O Si Si O Si Si Si O Si O O O Si Si O O O O O Si Si O O Si Si O O O O O O Si O O O O Si O O O O Si O O O O Hf O O Hf O O O O O O O Hf O O O O O O Hf O O O O Hf O O O Hf Hf O O Hf Hf O O O O O O O O Hf O Hf O Hf Hf O Hf O Hf O Hf O Hf Hf O Hf O O Hf O Hf Hf O O Hf O Hf O O V O O V O Ca O O O O Ca V O O V V O O O O O O V", "tags": "1110101000100111000001001001111110110001010111110001001000010100101100101222221122111122212121221122121111222111111212221222212121112121222112111111111111111111111111111", "positions_angstrom": [[3.892, 1.652, 8.693], [2.082, 8.01, 12.08], [10.214, 2.044, 11.218], [10.174, 3.996, 5.386], [6.098, 1.654, 11.979], [6.128, 1.006, 5.863], [5.782, 1.699, 10.402], [4.032, 7.667, 8.487], [0.287, 7.834, 7.701], [8.171, 8.088, 8.051], [2.856, 1.06, 13.671], [9.475, 1.37, 5.777], [5.433, 10.312, 6.758], [3.121, 2.924, 8.905], [9.861, 8.43, 10.01], [9.132, 10.203, 11.713], [9.619, 8.668, 8.451], [2.504, 10.096, 7.019], [2.319, 4.42, 5.764], [2.261, 8.677, 6.217], [0.765, 8.012, 6.157], [6.908, 7.017, 10.116], [1.303, 0.606, 6.646], [10.314, 9.224, 5.546], [8.496, 7.645, 12.13], [5.412, 8.695, 6.44], [7.575, 3.194, 5.687], [2.443, 5.011, 12.851], [4.765, 9.357, 12.029], [6.575, 5.642, 12.287], [6.988, 7.139, 11.723], [8.826, 1.175, 11.15], [10.198, 4.315, 10.021], [4.936, 7.294, 7.183], [5.433, 4.632, 12.823], [0.638, 3.33, 10.88], [6.409, 2.52, 7.99], [6.594, 1.3, 9.051], [6.242, 6.45, 7.63], [1.894, 3.005, 9.896], [8.523, 5.543, 8.609], [9.644, 8.694, 11.588], [10.264, 0.127, 6.43], [8.126, 1.139, 9.665], [1.326, 4.047, 12.166], [3.341, 8.866, 12.703], [5.385, 4.9, 14.468], [5.892, 8.2, 12.284], [9.132, 2.937, 6.094], [0.816, 5.0, 6.018], [6.099, 10.469, 8.24], [2.356, 7.905, 10.481], [6.217, 2.586, 6.364], [9.75, 4.507, 8.483], [2.005, 6.545, 12.762], [9.269, 3.171, 7.698], [0.504, 5.069, 7.616], [4.152, 6.164, 6.306], [0.719, 6.55, 5.453], [4.46, 9.443, 10.436], [3.755, 4.588, 6.537], [7.707, 1.843, 16.069], [2.544, 9.824, 8.611], [3.454, 4.271, 8.1], [0.591, 8.595, 12.307], [7.463, 6.754, 8.623], [3.95, 4.928, 12.204], [7.706, 1.724, 12.19], [3.888, 0.28, 6.617], [4.923, 3.544, 6.038], [3.346, 8.729, 9.491], [9.679, 10.195, 7.893], [7.598, 8.229, 16.286], [2.671, 2.426, 22.594], [10.446, 2.418, 22.789], [4.075, 7.667, 23.085], [2.704, 0.669, 24.545], [7.955, 0.67, 24.546], [7.43, 2.364, 20.581], [3.774, 7.733, 20.988], [10.439, 5.914, 22.794], [7.949, 4.168, 24.56], [6.119, 9.54, 19.061], [6.474, 0.592, 20.902], [10.187, 7.725, 17.141], [0.536, 2.476, 19.072], [9.322, 4.164, 23.085], [2.699, 4.166, 24.555], [0.265, 0.663, 24.604], [8.833, 9.353, 19.027], [2.663, 5.912, 22.597], [6.432, 4.169, 20.534], [7.913, 5.912, 22.599], [7.562, 5.894, 20.451], [7.922, 2.428, 22.599], [10.446, 9.412, 22.786], [2.021, 0.544, 16.138], [0.907, 9.416, 18.749], [1.413, 2.417, 24.177], [7.952, 7.665, 24.55], [8.288, 1.869, 18.77], [5.511, 7.672, 24.614], [10.242, 4.363, 19.167], [10.201, 0.638, 19.222], [1.328, 0.637, 20.583], [5.012, 7.874, 17.091], [4.075, 4.168, 23.084], [6.664, 2.42, 24.182], [5.192, 9.417, 22.793], [4.212, 4.892, 16.853], [9.03, 0.699, 20.944], [6.215, 6.058, 18.817], [9.02, 7.658, 20.972], [3.786, 4.188, 20.957], [6.479, 7.645, 20.773], [0.261, 7.666, 24.609], [5.013, 7.612, 19.329], [5.515, 0.668, 24.607], [9.327, 7.663, 23.082], [5.508, 4.168, 24.613], [7.595, 9.378, 20.579], [4.081, 0.67, 23.081], [2.7, 7.665, 24.552], [6.659, 5.918, 24.185], [5.196, 2.421, 22.792], [4.86, 4.223, 19.07], [5.189, 5.92, 22.798], [2.326, 9.372, 20.421], [2.67, 9.416, 22.596], [2.345, 5.93, 20.512], [10.207, 7.647, 19.255], [3.479, 8.963, 18.792], [1.412, 9.413, 24.177], [1.208, 7.717, 20.706], [7.922, 9.416, 22.597], [2.246, 2.56, 20.382], [0.258, 4.164, 24.611], [9.332, 0.665, 23.079], [6.662, 9.417, 24.179], [3.85, 0.58, 20.669], [0.94, 5.963, 18.939], [1.408, 5.912, 24.181], [3.288, 2.992, 18.792], [0.645, 9.543, 16.522], [2.478, 8.444, 16.407], [9.907, 0.38, 17.193], [3.364, 0.924, 15.164], [6.594, 3.894, 17.49], [8.902, 6.017, 18.985], [3.898, 9.118, 16.954], [3.734, 5.989, 19.102], [7.653, 10.299, 17.15], [4.491, 0.419, 17.817], [8.711, 6.146, 15.208], [8.963, 4.076, 20.787], [9.395, 3.855, 17.303], [6.603, 6.052, 16.494], [5.099, 0.593, 19.4], [2.616, 4.609, 14.441], [4.18, 2.509, 15.605], [9.092, 7.653, 15.741], [7.976, 2.904, 17.294], [5.595, 3.034, 12.669], [5.72, 2.185, 19.262], [5.38, 0.289, 12.544], [1.195, 4.244, 20.748], [10.019, 8.918, 14.94], [4.418, 10.018, 15.436], [4.036, 4.186, 15.405]]}, "structure_after_r2SCAN": {"cell_angstrom": [10.5, 10.5, 30.0], "elements": "O Si O O Si O O O O O O O Si Si O O Si Si O O Si O O O O O O Si Si O Si Si O Si Si Si O Si O O O Si Si O O O O O Si Si O O Si Si O O O O O O Si O O O O Si O O O O Si O O O O Hf O O Hf O O O O O O O Hf O O O O O O Hf O O O O Hf O O O Hf Hf O O Hf Hf O O O O O O O O Hf O Hf O Hf Hf O Hf O Hf O Hf O Hf Hf O Hf O O Hf O Hf Hf O O Hf O Hf O O V O O V O Ca O O O O Ca V O O V V O O O O O O V", "tags": "1110101000100111000001001001111110110001010111110001001000010100101100101222221122111122212121221122121111222111111212221222212121112121222112111111111111111111111111111", "positions_angstrom": [[3.901, 1.65, 8.714], [2.039, 8.023, 12.047], [10.192, 1.979, 11.2], [10.174, 3.996, 5.386], [6.069, 1.649, 11.99], [6.128, 1.006, 5.863], [5.784, 1.69, 10.407], [4.032, 7.667, 8.487], [0.287, 7.834, 7.701], [8.171, 8.088, 8.051], [2.661, 1.214, 13.417], [9.475, 1.37, 5.777], [5.433, 10.312, 6.758], [3.099, 2.908, 8.878], [9.842, 8.426, 10.014], [9.045, 10.164, 11.717], [9.619, 8.668, 8.451], [2.504, 10.096, 7.019], [2.319, 4.42, 5.764], [2.261, 8.677, 6.217], [0.765, 8.012, 6.157], [6.883, 6.981, 10.118], [1.303, 0.606, 6.646], [10.314, 9.224, 5.546], [8.458, 7.594, 12.119], [5.412, 8.695, 6.44], [7.575, 3.194, 5.687], [2.36, 4.999, 12.754], [4.738, 9.353, 12.025], [6.472, 5.637, 12.328], [6.939, 7.104, 11.728], [8.786, 1.145, 11.156], [10.145, 4.277, 10.02], [4.936, 7.294, 7.183], [5.334, 4.609, 12.856], [0.595, 3.262, 10.821], [6.409, 2.52, 7.99], [6.594, 1.3, 9.051], [6.242, 6.45, 7.63], [1.809, 2.941, 9.79], [8.523, 5.543, 8.609], [9.594, 8.668, 11.594], [10.264, 0.127, 6.43], [8.119, 1.124, 9.66], [1.29, 4.008, 12.07], [3.305, 8.859, 12.685], [5.122, 4.866, 14.491], [5.868, 8.198, 12.277], [9.132, 2.937, 6.094], [0.816, 5.0, 6.018], [6.099, 10.469, 8.24], [2.32, 7.929, 10.454], [6.217, 2.586, 6.364], [9.75, 4.507, 8.483], [1.944, 6.533, 12.661], [9.269, 3.171, 7.698], [0.504, 5.069, 7.616], [4.152, 6.164, 6.306], [0.719, 6.55, 5.453], [4.453, 9.436, 10.432], [3.755, 4.588, 6.537], [7.006, 1.958, 15.831], [2.544, 9.824, 8.611], [3.454, 4.271, 8.1], [0.549, 8.604, 12.312], [7.463, 6.754, 8.623], [3.876, 4.878, 12.158], [7.68, 1.722, 12.191], [3.888, 0.28, 6.617], [4.923, 3.544, 6.038], [3.342, 8.731, 9.485], [9.679, 10.195, 7.893], [6.893, 8.392, 16.049], [1.799, 2.568, 22.439], [9.573, 2.56, 22.634], [3.203, 7.81, 22.929], [1.831, 0.811, 24.39], [7.083, 0.812, 24.39], [6.612, 2.499, 20.402], [2.914, 7.867, 20.839], [9.567, 6.056, 22.638], [7.077, 4.311, 24.405], [5.275, 9.712, 18.89], [5.616, 0.749, 20.741], [9.427, 7.938, 16.962], [-0.291, 2.619, 18.949], [8.45, 4.307, 22.93], [1.827, 4.308, 24.4], [-0.608, 0.805, 24.449], [8.004, 9.511, 18.85], [1.79, 6.054, 22.442], [5.588, 4.283, 20.421], [7.04, 6.054, 22.444], [6.742, 6.024, 20.295], [7.05, 2.57, 22.444], [9.574, 9.555, 22.63], [1.249, 0.703, 15.653], [0.113, 9.586, 18.588], [0.541, 2.559, 24.022], [7.08, 7.808, 24.395], [7.494, 2.001, 18.577], [4.638, 7.814, 24.459], [9.426, 4.521, 18.998], [9.385, 0.778, 19.069], [0.475, 0.77, 20.464], [4.275, 7.956, 16.988], [3.203, 4.311, 22.929], [5.792, 2.562, 24.026], [4.32, 9.559, 22.637], [3.637, 4.975, 16.805], [8.176, 0.842, 20.778], [5.381, 6.137, 18.711], [8.17, 7.795, 20.792], [2.922, 4.326, 20.814], [5.644, 7.793, 20.608], [-0.612, 7.808, 24.454], [4.177, 7.714, 19.193], [4.643, 0.811, 24.452], [8.455, 7.806, 22.926], [4.636, 4.311, 24.458], [6.748, 9.532, 20.409], [3.209, 0.813, 22.925], [1.828, 7.807, 24.397], [5.787, 6.06, 24.029], [4.324, 2.563, 22.636], [4.001, 4.341, 19.002], [4.316, 6.062, 22.643], [1.493, 9.517, 20.266], [1.798, 9.558, 22.441], [1.481, 6.101, 20.362], [9.377, 7.813, 19.075], [2.634, 9.009, 18.639], [0.54, 9.555, 24.022], [0.345, 7.883, 20.55], [7.05, 9.558, 22.442], [1.384, 2.694, 20.25], [-0.614, 4.306, 24.456], [8.46, 0.807, 22.924], [5.79, 9.559, 24.024], [3.008, 0.726, 20.521], [0.104, 6.13, 18.774], [0.536, 6.055, 24.026], [2.468, 3.073, 18.678], [-0.077, 9.763, 16.315], [1.731, 8.609, 16.243], [9.159, 0.551, 17.017], [2.794, 1.028, 14.987], [5.972, 4.015, 17.268], [8.054, 6.177, 18.775], [3.154, 9.206, 16.856], [2.892, 6.107, 18.971], [6.872, 10.441, 16.944], [3.518, 0.505, 17.738], [8.084, 6.3, 15.053], [8.118, 4.232, 20.604], [8.722, 3.978, 17.106], [6.033, 6.21, 16.495], [4.259, 0.764, 19.251], [2.402, 4.6, 14.345], [3.693, 2.502, 15.647], [8.405, 7.833, 15.524], [7.31, 3.012, 17.062], [5.561, 3.023, 12.691], [4.936, 2.323, 19.028], [5.346, 0.282, 12.553], [0.345, 4.409, 20.585], [9.36, 9.085, 14.721], [3.779, 10.119, 15.38], [3.721, 4.174, 15.396]]}, "run_times": ["melt and quench of 2 cells with the learned potential PET-MAD, 64 runs (169 atoms): 3,159 to 12,857 s each on 4 vCPUs (AMD EPYC, Intel Xeon).", "r²SCAN relaxation, 128 runs (169 atoms): 112 to 1,063 s each on 16 vCPUs (AMD EPYC, Intel Xeon).", "HSE06 single point, 4 runs (169 atoms): 953 to 1,256 s each on 16 vCPUs (AMD EPYC, Intel Xeon)."]}